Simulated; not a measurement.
{"formula": "K2PtBr6", "space_group": "C2/m", "property": "orbital make-up of the electronic states", "method": {"name": "r²SCAN+rVV10, with Löwdin's projections of the states", "program": "our DFT code", "known_error": "In our tests on 61 crystals, our DFT code and VASP agreed within 0.05 eV on a centre and 1 point on a share nine times in ten, but another choice of orbitals often changes a share by 10 to 60% of itself, and typically moves a centre by 0.1 eV, or by 0.3 for an early metal's d and 0.7 for a metal's p."}, "notes": ["Our DFT code projects the states on free atoms' orbitals, made orthogonal by Löwdin's method, and our own script averages over energy, so counts and shares are approximate.", "A shell's centre is the mean energy of the middle 80% of its filled states, over all its element's atoms, and its marks are the means around their 10% and 90% points. Its count includes its share of the bonds, so a formally empty shell has one too.", "Energies are from the valence-band top, and states are counted down to −12 eV, or −17 for K 3p and Br 4p. A shell may have gaps between its marks, so its centre is a mean and needn't be a level. Weight in a distant band can pull a mark far out, and the centre too.", "The shares of the highest filled and the lowest empty state are means over any states that are degenerate with them. Those within 0.3 eV can differ, since a flatter band nearby can outweigh that state.", "The rest of the states lies in shells that aren't named, such as most elements' outer s, or in no orbital, as between the atoms. Most metals' empty p shells aren't projected on, so their neighbours' counts and shares take in part of that weight.", "These states are calculated without spin–orbit coupling, which would split Br 4p and Pt 5d.", "The remaining notes are on the crystal's structure and ground state.", "In our tests on compounds of Rh, Ir, Pd, Pt or Au with oxygen or a halogen, the gap in r²SCAN+rVV10 was typically 30 to 50% narrower than HSE06's, which may itself be too wide."], "structure": {"cell": {"a": 12.329, "b": 7.224, "c": 7.405, "beta": 126.14}, "sites": [["K", "4i", 0.2489, 0, 0.7436], ["Pt", "2a", 0, 0, 0], ["Br", "4i", 0.2463, 0, 0.2928], ["Br", "8j", 0.0265, 0.2416, 0.7904]], "relaxed_in": "r²SCAN+rVV10", "starting_structure": "a calculated one from the Open Quantum Materials Database"}, "values": {"filled_shells": {"K 3p": {"electrons_per_atom": 6.0, "centre_eV": -12.12, "lower_mark_eV": -12.1, "upper_mark_eV": -12.1}, "Pt 5d": {"electrons_per_atom": 8.3, "centre_eV": -3.3, "lower_mark_eV": -4.6, "upper_mark_eV": -0.5}, "Br 4p": {"electrons_per_atom": 5.4, "centre_eV": -1.58, "lower_mark_eV": -4.2, "upper_mark_eV": -0.3}}, "shares_within_0.3_eV_of_the_valence_band_top_percent": {"Br 4p": 88, "Pt 5d": 12, "the rest": 1}, "shares_within_0.3_eV_of_the_conduction_band_bottom_percent": {"Br 4p": 56, "Pt 5d": 38, "the rest": 6}, "shares_of_the_highest_filled_state_percent": {"Br 4p": 100}, "shares_of_the_lowest_empty_state_percent": {"Br 4p": 53, "Pt 5d": 40, "the rest": 7}}, "ground_state": {"method": "r²SCAN+rVV10", "program": "our DFT code", "energy_above_hull_meV_per_atom": 0, "magnetic_order": "none"}, "notes_on_the_results": {"notes": ["The highest energy at which K 3p holds most of the states is −12.05 eV, and the next band begins 6.80 eV above that."]}, "run_times": {"this_property": ["Our DFT code, r²SCAN+rVV10 single point with density of states (9 atoms, 5×5×5 k-mesh, 11×11×11 k-mesh for the density of states): 23 s on 16 vCPUs (Intel Xeon)."]}}